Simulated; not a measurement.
{"material": "Er₃Si₅ on AlN(0001)", "family": "contacts to nitride semiconductors", "design": {"semiconductor": "AlN", "face": "(0001)", "contact": "Er3Si5"}, "name": "Er₃Si₅ on AlN(0001)", "semiconductor": "AlN", "semiconductor_face": "(0001)", "contact": "Er3Si5", "contact_structure": "AlB₂ type with ordered vacancies", "contact_space_group": "P-62m", "spin": "none, so any magnetic order is left out", "terminating_element": null, "segregated_element": null, "method": "Periodic cells of alternating semiconductor and contact, each with two interfaces and its own orientation of the contact, which takes the strain. The learned potential PET-MAD chose each cell's endings and arrangement. Our DFT code then relaxed all but the semiconductor's middle in r²SCAN (PAW, 480 eV). That build's own runs of the bulk crystals set its energies and levels against tables of the crystals' lattices, energies of formation and HSE06 band edges. A barrier joins r²SCAN's Fermi level to the bulk's HSE06 band edges through the electrostatic potential in that middle, with spin–orbit coupling in the valence edge. It is the named face's, and the interface energy is the mean of that face's and the opposite one's. The interface energy is against the bulk semiconductor and the strained contact, whose strain energy is the learned potential's, at the chemical potentials given, which are in the middle of any range that is left free, and against the pure element for any added atoms. That with no reservoir has each cell at the potentials that favour it least, of those that the two crystals allow. A relaxation has settled once its forces are under 0.12 eV/Å and the next step promises under 0.03 eV, or once they are under 0.35 eV/Å and two steps have gained under 0.03 eV.", "check_against_measurements": {"summary": "This method failed its comparison with measurements on such contacts. Against published electron barriers of 13 contacts on GaN and AlN, it was 1.16 eV off (root mean square), though studies of n-type and p-type layers differ by more than that among themselves. Within one study, the difference between two contacts was 1.00 eV off, which is worse than the 0.42 eV of predicting none. AlGaN₂, BN, most compounds and interface energies are unchecked. That comparison came before the search was made to favour stoichiometric faces, and a rerun of most of its cases was still worse than predicting none. The calculated gaps of GaN and AlN are 3.15 and 5.61 eV, against a measured 3.43 (Liu et al., MRS Proceedings) and 6.02 (Physical Review B 82, 075208, 2010). So these values are this method's, and aren't known to be a real contact's.", "properties": {}}, "notes": ["with one cell, the barrier is that of the arrangement found, and another search could give a different one", "on this polar face the barrier is rough, as the potential's slope in the semiconductor's middle is followed in a straight line to the face", "the 4f electrons of Er are held in the core, as for a trivalent atom", "every interface is clean and at 0 K; the search lets the outer 3 to 4 Å of each crystal mix, which for a reactive metal can take up most or all of the contact, as that may be only 11 Å thick", "the search is short and can miss the lowest arrangement, and the barriers have no image lowering or band bending", "the k-mesh is shifted to leave out the zone's centre, so states at a band's very edge aren't sampled; a negative barrier means that the Fermi level lies in the band, and its size is rough", "VASP supplied the band edges' small steps from the k-mesh to the true extrema, and the spin–orbit shift", "the learned potential was given Y in place of Er", "the search could add or remove outer atoms, so the element that meets the contact needn't be the one that usually ends this face"], "caution": "Some of these results are doubtful; see the notes after them.", "electron_barrier_eV": 2.74, "hole_barrier_eV": 2.87, "hse06_band_gap_eV": 5.61, "interface_energy_J_per_m2": 0.66, "interface_energy_with_no_reservoir_J_per_m2": 2.48, "values_are": "means over the cells", "cells_without_a_result": 0, "barrier_standard_error_eV": 0.27, "barrier_standard_error_is": "from the 0.27 eV by which such a contact's cells usually scatter", "chemical_potentials_against_the_elements_eV": {"Al": -1.63, "N": -1.63, "Er": -0.91, "Si": -0.54}, "cells": [{"contact_face": "(0001)", "contact_strains_percent": [-4.8, -4.8], "area_angstrom2": 33.4, "formula": "Al36Er12N39Si15", "electron_barrier_eV": 2.74, "hole_barrier_eV": 2.87, "interface_energy_J_per_m2": 0.66, "rough_electron_barrier_at_the_opposite_face_eV": 1.82, "k_mesh": [6, 6, 1], "largest_force_eV_per_angstrom": 0.045, "relaxation_settled": true, "thickest_mixed_layer_angstrom": 0.0, "contact_atoms": 27, "contact_atoms_over_3.6_angstrom_from_the_semiconductors": 19, "structure_from_the_learned_potential": {"lattice_angstrom": [[6.212, 0.0, 0.0], [-3.106, 5.38, 0.0], [2.057, -1.773, 38.724]], "species": ["Si", "Si", "Si", "Si", "Si", "Er", "Er", "Er", "N", "N", "N", "N", "Al", "Al", "Al", "Al", "N", "N", "N", "N", "Al", "Al", "Al", "Al", "N", "N", "N", "N", "Al", "Al", "Al", "Al", "N", "N", "N", "N", "Al", "Al", "Al", "Al", "N", "N", "N", "N", "Al", "Al", "Al", "Al", "N", "N", "N", "N", "Al", "Al", "Al", "Al", "N", "N", "N", "N", "Al", "Al", "Al", "Al", "N", "N", "N", "N", "Al", "Al", "Al", "Al", "N", "N", "N", "N", "Al", "Al", "Al", "Al", "N", "N", "N", "Er", "Er", "Er", "Si", "Si", "Si", "Si", "Si", "Er", "Er", "Er", "Si", "Si", "Si", "Si", "Si", "Er", "Er", "Er"], "cartesian_positions_angstrom": [[-1.534, 2.676, -14.5], [1.569, 4.472, -14.463], [0.012, 0.884, -14.433], [2.351, 2.236, -14.431], [-0.756, 4.911, -14.432], [0.435, 2.835, -12.349], [3.552, 4.306, -12.35], [3.831, 0.892, -12.344], [-1.553, 2.687, -10.48], [3.115, 5.35, -10.311], [1.524, 2.693, -10.302], [3.124, 0.019, -10.305], [-1.503, 4.485, -9.653], [3.076, 1.831, -9.654], [-0.021, 1.744, -9.654], [1.553, 4.481, -9.651], [3.109, 1.804, -7.79], [-1.544, 4.474, -7.79], [-0.012, 1.788, -7.79], [1.553, 4.482, -7.779], [1.546, 2.691, -7.166], [3.112, 0.004, -7.166], [3.107, 5.371, -7.165], [4.659, 2.688, -7.151], [0.002, -0.002, -5.286], [-1.553, 2.689, -5.279], [3.105, 0.002, -5.286], [1.551, 2.687, -5.286], [1.553, 4.482, -4.671], [3.104, 1.793, -4.667], [-1.552, 4.484, -4.667], [0.0, 1.79, -4.667], [1.553, 4.483, -2.781], [3.106, 1.793, -2.781], [-1.553, 4.483, -2.781], [0.0, 1.793, -2.781], [0.0, 0.0, -2.193], [-1.553, 2.69, -2.193], [3.106, 0.0, -2.193], [1.553, 2.69, -2.193], [0.0, 0.0, -0.294], [-1.553, 2.69, -0.294], [3.106, 0.0, -0.294], [1.553, 2.69, -0.294], [1.553, 4.483, 0.294], [3.106, 1.793, 0.294], [-1.553, 4.483, 0.294], [0.0, 1.793, 0.294], [1.553, 4.483, 2.193], [3.106, 1.793, 2.193], [-1.553, 4.483, 2.193], [0.0, 1.793, 2.193], [0.0, 0.0, 2.781], [-1.553, 2.69, 2.781], [3.106, 0.0, 2.781], [1.553, 2.69, 2.781], [-0.003, -0.009, 4.687], [-1.544, 2.692, 4.687], [3.099, 0.008, 4.686], [1.553, 2.69, 4.68], [1.54, 4.481, 5.265], [3.109, 1.805, 5.266], [-1.553, 4.484, 5.274], [0.008, 1.784, 5.265], [1.512, 4.481, 7.167], [0.024, 1.761, 7.167], [3.123, 1.831, 7.169], [-1.552, 4.484, 7.196], [-1.503, 2.676, 7.742], [3.068, 5.346, 7.745], [3.095, 0.051, 7.746], [1.552, 2.692, 7.773], [-1.391, 2.679, 9.66], [3.014, 5.246, 9.663], [3.034, 0.145, 9.667], [1.552, 2.693, 9.675], [-1.556, 4.483, 10.1], [0.13, 1.623, 10.301], [3.189, 1.994, 10.301], [1.339, 4.458, 10.313], [3.53, 2.633, 12.117], [0.516, 1.017, 12.119], [0.633, 4.432, 12.137], [2.576, 0.886, 13.112], [-0.531, 2.709, 13.113], [2.632, 4.489, 13.119], [1.314, 3.117, 15.53], [4.423, 0.483, 15.529], [-1.079, 4.487, 15.534], [0.518, 0.909, 15.586], [3.62, 2.69, 15.585], [-0.577, 2.595, 17.779], [2.532, 1.003, 17.777], [2.704, 4.49, 17.778], [0.523, 0.902, 19.936], [3.624, 2.698, 19.935], [1.304, 3.13, 19.933], [4.414, 0.474, 19.934], [-1.047, 4.49, 19.934], [-0.57, 2.606, 22.106], [2.541, 0.997, 22.107], [2.695, 4.488, 22.107]]}, "structure_relaxed_in_r2scan": {"lattice_angstrom": [[6.212, 0.0, 0.0], [-3.106, 5.38, 0.0], [2.055, -1.771, 38.395]], "species": ["Si", "Si", "Si", "Si", "Si", "Er", "Er", "Er", "N", "N", "N", "N", "Al", "Al", "Al", "Al", "N", "N", "N", "N", "Al", "Al", "Al", "Al", "N", "N", "N", "N", "Al", "Al", "Al", "Al", "N", "N", "N", "N", "Al", "Al", "Al", "Al", "N", "N", "N", "N", "Al", "Al", "Al", "Al", "N", "N", "N", "N", "Al", "Al", "Al", "Al", "N", "N", "N", "N", "Al", "Al", "Al", "Al", "N", "N", "N", "N", "Al", "Al", "Al", "Al", "N", "N", "N", "N", "Al", "Al", "Al", "Al", "N", "N", "N", "Er", "Er", "Er", "Si", "Si", "Si", "Si", "Si", "Er", "Er", "Er", "Si", "Si", "Si", "Si", "Si", "Er", "Er", "Er"], "cartesian_positions_angstrom": [[-1.537, 2.673, -14.396], [1.567, 4.472, -14.372], [0.02, 0.879, -14.331], [2.349, 2.234, -14.333], [-0.769, 4.915, -14.333], [0.405, 2.904, -12.316], [3.501, 4.242, -12.315], [3.895, 0.879, -12.311], [-1.552, 2.69, -10.427], [3.116, 5.34, -10.264], [1.513, 2.698, -10.258], [3.135, 0.03, -10.257], [-1.501, 4.493, -9.66], [3.072, 1.834, -9.66], [-0.019, 1.743, -9.659], [1.554, 4.482, -9.65], [3.107, 1.809, -7.766], [-1.541, 4.475, -7.766], [-0.014, 1.786, -7.766], [1.553, 4.483, -7.749], [1.543, 2.692, -7.174], [3.113, 0.007, -7.175], [3.108, 5.37, -7.173], [4.659, 2.69, -7.158], [0.003, -0.002, -5.274], [-1.553, 2.69, -5.267], [3.106, 0.004, -5.275], [1.55, 2.688, -5.274], [1.553, 4.483, -4.682], [3.103, 1.794, -4.677], [-1.551, 4.485, -4.677], [0.0, 1.791, -4.677], [1.553, 4.483, -2.781], [3.106, 1.793, -2.781], [-1.553, 4.483, -2.781], [0.0, 1.793, -2.781], [0.0, 0.0, -2.193], [-1.553, 2.69, -2.193], [3.106, 0.0, -2.193], [1.553, 2.69, -2.193], [0.0, 0.0, -0.294], [-1.553, 2.69, -0.294], [3.106, 0.0, -0.294], [1.553, 2.69, -0.294], [1.553, 4.483, 0.294], [3.106, 1.793, 0.294], [-1.553, 4.483, 0.294], [0.0, 1.793, 0.294], [1.553, 4.483, 2.193], [3.106, 1.793, 2.193], [-1.553, 4.483, 2.193], [0.0, 1.793, 2.193], [0.0, 0.0, 2.781], [-1.553, 2.69, 2.781], [3.106, 0.0, 2.781], [1.553, 2.69, 2.781], [-0.003, -0.009, 4.68], [-1.543, 2.692, 4.68], [3.1, 0.008, 4.679], [1.554, 2.69, 4.675], [1.541, 4.482, 5.27], [3.111, 1.805, 5.271], [-1.552, 4.484, 5.279], [0.009, 1.784, 5.27], [1.513, 4.481, 7.163], [0.024, 1.76, 7.163], [3.125, 1.829, 7.165], [-1.552, 4.484, 7.188], [-1.501, 2.678, 7.756], [3.069, 5.343, 7.757], [3.094, 0.05, 7.761], [1.554, 2.692, 7.782], [-1.388, 2.681, 9.655], [3.015, 5.245, 9.657], [3.033, 0.143, 9.664], [1.556, 2.692, 9.668], [-1.557, 4.483, 10.125], [0.134, 1.622, 10.308], [3.193, 1.994, 10.309], [1.34, 4.456, 10.323], [3.532, 2.628, 12.113], [0.524, 1.022, 12.111], [0.648, 4.429, 12.136], [2.578, 0.89, 13.1], [-0.512, 2.704, 13.109], [2.637, 4.477, 13.109], [1.31, 3.15, 15.511], [4.389, 0.436, 15.512], [-1.071, 4.505, 15.495], [0.492, 0.908, 15.51], [3.618, 2.668, 15.518], [-0.609, 2.544, 17.678], [2.497, 1.044, 17.684], [2.754, 4.491, 17.684], [0.514, 0.903, 19.799], [3.62, 2.697, 19.799], [1.291, 3.138, 19.79], [4.404, 0.469, 19.79], [-1.043, 4.487, 19.797], [-0.601, 2.56, 21.928], [2.51, 1.037, 21.925], [2.734, 4.488, 21.927]]}}], "notes_on_the_results": {"known_limit": "This design's search didn't favour stoichiometric faces.", "notes": ["in cell 1 the two interfaces together hold much more N than the semiconductor's formula gives, as the search could add and remove atoms; a real contact with less N to draw on could have another barrier", "the search could add or remove atoms at the chemical potentials given, as if from a reservoir, and the interface energy includes what that gained; had the two crystals been their only source, with pure elements left over, the same cells would give 2.48 J/m², or less if those elements reacted in turn", "the bulk lattices, and any relaxation that isn't's, with its printed forces, are from older builds, which hold a lanthanide's 4f shell in the core by other PAW files: pslibrary's, with an added f projector"]}, "run_times": ["structure search with the learned potential PET-MAD (102 atoms): 535 s on 16 vCPUs (AMD EPYC).", "r²SCAN relaxation in our DFT code (102 atoms): 177 s on 16 vCPUs (Intel Xeon).", "r²SCAN single point of a contact's cell in our DFT code (102 atoms): 56 s on 16 vCPUs (AMD EPYC).", "r²SCAN single point of the bulk semiconductor in our DFT code (4 atoms): 5 s on 16 vCPUs (Intel Xeon).", "r²SCAN single points of the bulk references in our DFT code, 2 runs (4 to 8 atoms): 5 to 15 s each on 8 vCPUs (AMD EPYC).", "r²SCAN single points of the bulk references in our DFT code, 4 runs (1 to 2 atoms): 4 to 7 s each on 16 vCPUs (AMD EPYC, Intel Xeon)."]}